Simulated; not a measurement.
{"formula": "Ca2AuBi", "space_group": "P4/mmm", "property": "Bader charges", "method": {"name": "r²SCAN+rVV10, with Bader's analysis of the density", "program": "our DFT code", "known_error": "In our tests on over 100 crystals, our DFT code's and VASP's mean charges of an element differed by 0.01 e in the median, and by about 0.3 e at most, in perchlorates, where our DFT code's match a calculation with all the electrons."}, "notes": ["A Bader charge is not an oxidation state: in a salt it's usually smaller, and in an alloy it also counts how the atoms share the space.", "Our own script averages the atoms' charges, and gives any maximum of the density on a bond between two like atoms of a non-metal or metalloid to those atoms.", "Electrons between the atoms, as in an electride, count as an atom's unless the density has a maximum there.", "The values leave out spin–orbit coupling."], "structure": {"cell": {"a": 3.703, "c": 7.694}, "sites": [["Ca", "2g", 0, 0, 0.2262], ["Au", "1c", 0.5, 0.5, 0], ["Bi", "1d", 0.5, 0.5, 0.5]], "relaxed_in": "r²SCAN+rVV10", "starting_structure": "a calculated one from the Open Quantum Materials Database"}, "values": {"mean_charges_e": {"Ca": 1.37, "Au": -1.49, "Bi": -1.25}, "mean_basin_volumes_Å3": {"Ca": 14.5, "Au": 35.0, "Bi": 41.5}}, "ground_state": {"method": "r²SCAN+rVV10", "program": "our DFT code", "energy_above_hull_meV_per_atom": 123, "magnetic_order": "none"}, "notes_on_the_results": {"notes": ["The remaining notes are on the crystal's structure and ground state.", "Another structure of this formula, one from our own calculations in space group P2_1/m, lies 113 meV per atom below the crystal."]}, "run_times": {"this_property": ["Our DFT code, r²SCAN+rVV10 single point with Bader charges (4 atoms, 1,944 k-points): 28 s on 4 vCPUs (Intel Xeon)."]}}